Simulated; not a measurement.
{"formula": "Ca2Ir2In3Ge", "space_group": "Cm", "property": "orbital make-up of the electronic states", "method": {"name": "r²SCAN, with Löwdin's projections of the states", "program": "our DFT code", "known_error": "In our tests on 61 crystals, our DFT code and VASP agreed within 0.05 eV on a centre and 1 point on a share nine times in ten, but another choice of orbitals often changes a share by 10 to 60% of itself, and typically moves a centre by 0.1 eV, or by 0.3 for an early metal's d and 0.7 for a metal's p."}, "notes": ["Our DFT code projects the states on free atoms' orbitals, made orthogonal by Löwdin's method, and our own script averages over energy, so counts and shares are approximate.", "A shell's centre is the mean energy of the middle 80% of its filled states, over all its element's atoms, and its marks are the means around their 10% and 90% points. Its count includes its share of the bonds, so a formally empty shell has one too.", "Energies are from the Fermi level, and states are counted down to −12 eV, or −17 for In 5s, In 5p, Ge 4s and Ge 4p. A shell may have gaps between its marks, so its centre is a mean and needn't be a level. Weight in a distant band can pull a mark far out, and the centre too.", "Densities of states are of both spins, and are converged to about 5%, except beside narrow peaks and in dips. Those at the Fermi level are averaged over about 0.1 eV, so beside a steep edge they take in its tail.", "The rest of the states lies in shells that aren't named, such as most elements' outer s, or in no orbital, as between the atoms. Most metals' empty p shells aren't projected on, so their neighbours' counts and shares take in part of that weight.", "The empty d shell of Ca is projected on for the shares, and not for the counts.", "The d shell of Ca is wide enough to take in part of the neighbours' states, so its weight at the Fermi level can be too high.", "These states are calculated without spin–orbit coupling, which would split In 5p and Ir 5d."], "structure": {"cell": {"a": 10.553, "b": 4.299, "c": 7.552, "beta": 91.45}, "sites": [["Ca", "2a", 0, 0, 0], ["Ca", "2a", 0.1383, 0, 0.5268], ["Ir", "2a", 0.2742, 0, 0.9759], ["Ir", "2a", 0.8482, 0, 0.5161], ["In", "2a", 0.4145, 0, 0.2973], ["In", "2a", 0.435, 0, 0.6989], ["In", "2a", 0.7107, 0, 0.2008], ["Ge", "2a", 0.7283, 0, 0.8071]], "relaxed_in": "r²SCAN", "starting_structure": "a calculated one from the Open Quantum Materials Database"}, "values": {"filled_shells": {"Ir 5d": {"electrons_per_atom": 8.3, "centre_eV": -2.39, "lower_mark_eV": -4.2, "upper_mark_eV": -1.0}, "In 5s": {"electrons_per_atom": 1.2, "centre_eV": -5.76, "lower_mark_eV": -8.3, "upper_mark_eV": -1.7}, "In 5p": {"electrons_per_atom": 2.3, "centre_eV": -2.93, "lower_mark_eV": -7.0, "upper_mark_eV": -0.4}, "Ge 4s": {"electrons_per_atom": 1.5, "centre_eV": -8.85, "lower_mark_eV": -10.2, "upper_mark_eV": -3.7}, "Ge 4p": {"electrons_per_atom": 3.0, "centre_eV": -3.37, "lower_mark_eV": -6.2, "upper_mark_eV": -0.6}}, "states_at_the_fermi_level_per_eV_per_atom": 0.46, "mean_states_per_eV_per_atom_in_ranges_from_the_fermi_level": {"−1.5 to 0 eV": 0.55, "−0.3 to 0 eV": 0.49, "0 to 0.3 eV": 0.42, "0 to 1.5 eV": 0.35}, "shares_at_the_fermi_level_percent": {"In 5p": 34, "Ir 5d": 27, "Ca 3d": 15, "Ge 4p": 10, "In 5s": 4, "Ge 4s": 1, "the rest": 8}, "states_at_the_fermi_level_per_eV_per_atom_of_its_element": {"Ca 3d": 0.28, "Ir 5d": 0.49, "In 5s": 0.054, "In 5p": 0.42, "Ge 4s": 0.043, "Ge 4p": 0.37}}, "ground_state": {"method": "r²SCAN", "program": "our DFT code", "energy_above_hull_meV_per_atom": 49, "magnetic_order": "none"}, "notes_on_the_results": {"notes": ["Within 1.5 eV of the Fermi level the density of states, per eV and atom and averaged over about 0.1 eV, is highest (0.68) at −1.10 eV. Within 1.5 eV of the Fermi level it is lowest (0.20) at the upper end of that range."]}, "run_times": {"this_property": ["Our DFT code, r²SCAN single point with density of states, 2 runs (8 atoms, 405 k-points, 2,601-point k-mesh for the density of states): 77 to 87 s each on 16 vCPUs (AMD EPYC).", "Of these, the runs added for the analysis of the shells (methods run: r²SCAN) used 23 vCPU-minutes.", "Of these, the runs added for the analysis of the Fermi level (methods run: r²SCAN) used 21 vCPU-minutes.", "A calculation may also rest on runs that weren't added for it."]}}